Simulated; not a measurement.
{"formula": "KAlO2", "space_group": "Fd-3m", "property": "band gap under pressure", "method": {"name": "r²SCAN, from cells of slightly less and more volume with the shape and atoms relaxed, at 0 K", "program": "dft", "known_error": "In our tests of r²SCAN on nine mostly stiff crystals without moments, the gap's dE/d ln V was on average 1.0 eV from the measured one and its dE/dP 7 meV per GPa, though a soft crystal's error per GPa can be many times that."}, "notes": ["The remaining notes are on the crystal's structure and ground state.", "A real form can lie above another if it is made at high pressure or temperature. DFT can also misrank two forms, as r²SCAN puts rutile above anatase, and hcp Co above bcc.", "The gap in r²SCAN is typically 20 to 30% too narrow, by our tests."], "caution": "The crystal's structure or ground state is in some doubt; see the notes after the results.", "values": {"gap_slope_with_pressure_meV_per_GPa": 42.8, "gap_slope_with_log_volume_eV": -4.27, "least_direct_gap_slope_with_log_volume_eV": -4.28, "hydrostatic_bulk_modulus_GPa": 99.6}, "structure": {"origin_choice": 2, "cell": {"a": 7.981}, "sites": [["K", "8a", 0.125, 0.125, 0.125], ["Al", "8b", 0.375, 0.375, 0.375], ["O", "16d", 0.5, 0.5, 0.5]], "relaxed_in": "r²SCAN", "starting_structure": "a calculated one from the Materials Project"}, "ground_state": {"method": "r²SCAN", "program": "dft", "energy_above_hull_meV_per_atom": 80, "band_gap_eV": 3.72, "magnetic_order": "none"}, "notes_on_the_results": {"notes": ["With 2% less and more volume (steps of 0.02 in ln V), and the shape and atoms relaxed, the pressure changes by +2.07 and −1.91 GPa, which is a bulk modulus of 99.6 GPa.", "The r²SCAN gap changes by +86 meV when squeezed and by −84 meV when stretched, so dE/d ln V is −4.27 eV and dE/dP is 42.8 meV per GPa.", "The gap stays direct, so the least direct gap has nearly the same slope.", "The remaining notes are on the crystal's structure and ground state.", "The crystal lies 80 meV per atom above another structure of this formula, a measured one (COD 2105200) in space group Pbca."]}, "run_times": {"this_property": ["r²SCAN relaxation in a fixed cell, 3 runs (8 atoms, 7×7×7 k-mesh, 1 step): 6 s each on 4 vCPUs (Intel Xeon), summing to 18 s.", "r²SCAN single point with band energies, 3 runs (8 atoms, 4×4×4 k-mesh, bands at 23 k-points): 5 to 6 s each on 4 vCPUs (Intel Xeon), summing to 16 s.", "Together these used 2.3 vCPU-minutes."]}}